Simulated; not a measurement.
{"formula": "MnGeO", "space_group": "P1", "property": "orbital make-up of the electronic states", "method": {"name": "r²SCAN, with Löwdin's projections of the states", "program": "our DFT code", "known_error": "In our tests on 61 crystals, our DFT code and VASP agreed within 0.05 eV on a centre and 1 point on a share nine times in ten, but another choice of orbitals often changes a share by 10 to 60% of itself, and typically moves a centre by 0.1 eV, or by 0.3 for an early metal's d and 0.7 for a metal's p."}, "notes": ["Our DFT code projects the states on free atoms' orbitals, made orthogonal by Löwdin's method, and our own script averages over energy, so counts and shares are approximate.", "A shell's centre is the mean energy of the middle 80% of its filled states, over all its element's atoms, and its marks are the means around their 10% and 90% points. Its count includes its share of the bonds, so a formally empty shell has one too.", "What a shell has below the lowest energy that is counted, as in the 2s bands of N, O and F, is left out, so its count can be short.", "Energies are from the Fermi level, and states are counted down to −12 eV, or −17 for Ge 4s. A shell may have gaps between its marks, so its centre is a mean and needn't be a level. Weight in a distant band can pull a mark far out, and the centre too.", "Densities of states are of both spins, and are converged to about 5%, except beside narrow peaks and in dips. Those at the Fermi level are averaged over about 0.1 eV, so beside a steep edge they take in its tail.", "The rest of the states lies in shells that aren't named, such as most elements' outer s, or in no orbital, as between the atoms. Most metals' empty p shells aren't projected on, so their neighbours' counts and shares take in part of that weight.", "The remaining notes are on the crystal's structure and ground state.", "Without a U, r²SCAN can turn an insulating oxide or halide with moments into a metal.", "r²SCAN can give a metal moments that are too large, or that the real one lacks, and can choose the wrong order.", "r²SCAN's large moments on Mn made several metals' volumes over 5% too large in our tests."], "caution": "The crystal's structure or ground state is in some doubt; see the notes after the results.", "values": {"filled_shells": {"Mn 3d": {"electrons_per_atom": 5.3, "centre_eV": -3.1, "lower_mark_eV": -5.8, "upper_mark_eV": -1.2}, "Ge 4s": {"electrons_per_atom": 1.6, "centre_eV": -7.84, "lower_mark_eV": -11.1, "upper_mark_eV": -2.4}, "Ge 4p": {"electrons_per_atom": 2.4, "centre_eV": -3.59, "lower_mark_eV": -8.6, "upper_mark_eV": -0.7}, "O 2p": {"electrons_per_atom": 5.1, "centre_eV": -5.07, "lower_mark_eV": -7.1, "upper_mark_eV": -1.8}}, "states_at_the_fermi_level_per_eV_per_atom": 0.19, "mean_states_per_eV_per_atom_in_ranges_from_the_fermi_level": {"−1.5 to 0 eV": 0.41, "−0.3 to 0 eV": 0.23, "0 to 0.3 eV": 0.16, "0 to 1.5 eV": 0.2}, "shares_at_the_fermi_level_percent": {"Ge 4p": 44, "Mn 3d": 28, "O 2p": 11, "Ge 4s": 10, "the rest": 6}, "states_at_the_fermi_level_per_eV_per_atom_of_its_element": {"Mn 3d": 0.16, "Ge 4s": 0.058, "Ge 4p": 0.26, "O 2p": 0.065}}, "structure": {"cell": {"a": 2.945, "b": 5.106, "c": 6.546, "alpha": 112.67, "beta": 99.1, "gamma": 91.04}, "sites": [["Mn", "1a", 0, 0, 0], ["Mn", "1a", 0.3852, 0.3589, 0.7649], ["Ge", "1a", 0.3426, 0.6729, 0.4607], ["Ge", "1a", 0.6706, 0.1334, 0.3837], ["O", "1a", 0.4252, 0.7816, 0.7818], ["O", "1a", 0.9596, 0.3628, 0.9523]], "relaxed_in": "r²SCAN", "starting_structure": "a calculated one from the Alexandria database"}, "ground_state": {"method": "r²SCAN", "program": "our DFT code", "energy_above_hull_meV_per_atom": 291, "magnetic_order": "antiferromagnetic", "kind_of_order_is_decided_in_this_method": false}, "notes_on_the_results": {"notes": ["Within 1.5 eV of the Fermi level the density of states, per eV and atom and averaged over about 0.1 eV, is highest (0.65) at the lower end of that range. Within 1.5 eV of the Fermi level it is lowest (0.15) at +0.10 eV.", "The remaining notes are on the crystal's structure and ground state.", "The crystal's relaxation began in space group Pm with 6 atoms in the primitive cell, and didn't keep that symmetry.", "Another structure of this formula, one from Alexandria in space group Imm2, lies 10 meV per atom below the crystal.", "The magnetic order is undecided, since the lowest states are too close to rank with confidence."]}, "run_times": {"this_property": ["Our DFT code, r²SCAN single point with density of states (12 atoms, 336 k-points, 2,002-point k-mesh for the density of states, spin-polarised): 7.0 min on 16 vCPUs (Intel Xeon)."]}}